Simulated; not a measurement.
{"title": "the first reaction of F₂ near the C–Si back bond of (*Si)₂(*SiH)CH, on Si(100)-(2×1), with one H on each dimer atom", "sort": "an etchant's first reaction at a bond", "process": "chemical etching, by neutral molecules or atoms in a vacuum, with no ions, light or solvent", "equation": "the surface + F₂(g) → F (on its neighbour Si41) + F (on its neighbour Si48), with the surface's Si36–Si48 and Si37–Si41 parted", "notation": "A star marks an atom that is bound to the rest of the solid, a dot a dangling bond, and (g) one molecule or atom in the gas.", "surface": "Si(100)-(2×1), with one H on each dimer atom. C took the place of the reacting Si atom.", "molecules": ["F₂, fluorine"], "method": {"slab": "The slab was cut from the bulk crystal, with 7 atomic layers and an H-capped back. The lowest 2 layers and their H are held. For this record DFT relaxed all but the 32 held atoms of the slab's 80 (Si₅₅CH₂₄), in a periodic cell of 10.87 by 10.87 Å at 90° (1.18 nm²) that is 25 Å high. The cell's sides and the held atoms' places were set beforehand, with our DFT code, another plane-wave PAW code.", "dft": "Plane-wave PAW DFT in VASP 6.6.1, with a cutoff of 500 eV, a 2×2 mesh of k-points shifted from Γ by 0.5 and 0.5 of a step, Gaussian smearing of 0.01 eV and a dipole correction. Each gas is one molecule in a box, at the same cutoff. The PAW datasets are VASP's C_GW_new, F_GW_new, H_GW and Si, whose projectors are applied in real space on slabs. Structures were converged on r²SCAN+rVV10's own forces, to 0.03 eV/Å unless a doubt says otherwise, by our optimiser, in which a learned potential only chooses the next point. Each energy is then a single point from a fresh start, with its total moment held at a whole number. Where a closed shell on a slab had orbitals that polarise easily, or a narrow gap, a start with opposed moments was tried too, and a triplet if that won, if the gap was narrow or, in r²SCAN+rVV10, if one atom had filled and empty levels close together. A molecule with a small gap was tried at other total moments. Other methods began from r²SCAN+rVV10's moments, and on a slab kept an open shell's total. The lowest state is given, and that search can miss a lower one. The values in HSE06-D3(BJ), rev-vdW-DF2 and RPBE are such single points on r²SCAN+rVV10's structures, and not those methods' own minima or saddles. RPBE has no dispersion term, so can put a state that dispersion binds, as it does a large adsorbed molecule, far too high. Short launches in RPBE start each run, seed its spins, and print the charges of r²SCAN+rVV10's orbitals, which they then hold still. Their energies and forces, of which VASP can warn, aren't used. HSE06's exact exchange is on VASP's coarser grid (PRECFOCK = Fast), which by an estimate puts about 1% of such cases off by 0.02 to 0.05 eV, or over 10% of a small value.", "search": "Paths were searched with the potential PET-MAD (PET-MAD-S 1.6, learned from r²SCAN without spin), with D3(BJ) added. From 5 choices of reacting atoms it relaxed 80 poses with the bonds half made, tried to climb from 16 of them to saddles, and drove the bonds from 10 other starts, and found 10 paths, repeats included. The choices were of these sorts: end on; side on. One of the lowest paths was then tried in DFT. A lower path, or another reaction altogether, may exist. Any barrier between the gas and the path's start wasn't searched for in DFT. Beside those counts, a second search from 40 new starts, with another learned potential, offered DFT no further path. Paths that begin after some other reaction were refused.", "zero_point_terms": "They are harmonic, from the vibrations of 9 atoms at and around the reacting bonds, with all the others held. DFT's are from central differences of 0.03 Å, which soften the turning of an X–H, so that a free H₂'s or HF's reads up to about 200i cm⁻¹. "}, "known_errors": ["Where 17 saddles from the same search were set against experiments, mostly for small molecules on silicon and metals, r²SCAN+rVV10's energy from the gas was off by 0.38 eV on average (70% of their mean size), and too low in 16. Against seven measured activation energies of eliminations from silanes, halodisilanes and germanes in the gas, r²SCAN+rVV10 with zero-point terms was off by 0.18 eV on average (8%), and missed our mark on the changes between like reactions (0.28 eV off, or about 100% of their mean size). On those molecules ωB97M-V (7%) and CCSD(T) (5%) met our marks. The highest step of one atom's removal didn't predict the measured activation energies of eight whole etches of Si and SiO₂, and missed our mark. Three of those, all by halogens or their atoms, had a stage for which no path to a stable product was found, and the other five were off by 0.8 eV on average (about 80%). These checks, and any counts of repeated searches, are from calculations in our DFT code, another code. The quickest 26 of 28 steps that were searched afresh in both codes had the same sort of outcome, though in one a search found only a part of the path. Their r²SCAN+rVV10 barriers and other energies differed by a mean 0.018 eV (under 2%), and by at most 0.05 eV but for two reaction energies (0.13 and 0.28 eV), whose searches probably found different products. The other 2 weren't compared.", "In a random 44 steps with a whole barrier, a harder search from another seed moved that by a mean 0.04 eV (3%), and lowered no highest saddle by over 0.05 eV, but in two it found only a barrier 0.3 or 0.5 eV (5 or 48%) higher. Of eight with a partial or stray path, it lowered one by 1.05 eV (75% of those barriers' mean). Of 11 with no barrier, it gave a saddle in one. ", "Energies are electronic ones, extrapolated to no smearing, with no zero-point, thermal or entropy terms and no spin–orbit coupling. They hold for this slab and coverage, and the slab's size wasn't varied for this case.", "Only this bond was searched, so the etchant may react more easily at another. "], "doubts": ["This is the flat monohydride, whereas a wafer that was last cleaned in HF is rougher and richer in H.", "Some of these results are doubtful; see the notes after them."], "reacting_bonds": {"mechanism_searched": "A search for the cleavage of just this bond found no path from the whole etchant and surface. So this one asked only for one F–F bond's parting beside it, and the equation tells what followed.", "how_the_search_began": "end on", "bonds_to_break": ["F81–F82"], "pairs_that_the_search_drew_together": ["Si41–F81"]}, "outcome": "No barrier was found along this path. DFT followed it downhill to the reacted state. It starts 0.22 eV below the reactants apart, with the gas's nearest atom 2.5 Å from one of the surface's.", "values": [{"quantity": "barrier from the path's start to its end", "definition": "No saddle was found, in r²SCAN+rVV10. The other methods didn't test that.", "eV": {"r²SCAN+rVV10": 0.0}}, {"quantity": "reaction energy", "definition": "The energy of the path's end less that of the reactants apart. It's negative where the step releases energy. The product is the minimum in which this path ends, and may not be the lowest.", "eV": {"r²SCAN+rVV10": -5.7, "HSE06-D3(BJ)": -5.38, "rev-vdW-DF2": -5.36, "RPBE": -4.78}, "agreement": "The slab's 3 methods with dispersion agree on the sign, and span 0.34 eV, or 6% of r²SCAN+rVV10's value. RPBE, without dispersion, has the same sign as r²SCAN+rVV10.", "zero_point_term_to_add_eV": {"r²SCAN+rVV10": 0.05}}], "states": {"about": "All of these are r²SCAN+rVV10's, unless a key names another method. An atom's number is its place in the cell, and a bonded neighbour is any atom within about 1.3 times the sum of the covalent radii, which at a saddle can be a mere contact. Energies count from the surface before the step, with any arriving gas far away. Stiff vibrations are the harmonic ones above 1300 cm⁻¹, of the atoms around the reacting bonds alone. An atom's moment is that within its Voronoi cell. A slab's gap and edges are those of the whole thin slab at its k-points, surface states and underside included, so they aren't the material's own. Those points omit Γ, so they can overstate even the slab's gap, and serve only to compare states. Where a molecule has no bound empty level, its LUMO is a state of its box. The dipole is the whole cell's, and is positive where its positive end is on top. Bader's charges are left out where their basins were doubtful, and on a slab with covalent bonds between like atoms, where their signs can mislead. Hirshfeld's are on another scale, and are usually several times smaller. ", "in_order": [{"state": "the surface before the step", "is": "a minimum", "stiff_vibrations_per_cm": [2145, 3012], "bonded_neighbours_Å": {"Si41": "C49 1.96, Si37 2.33, Si34 2.41, Si50 2.41"}, "hirshfeld_charges_e": {"Si41": 0.1}, "gap_eV": {"r²SCAN+rVV10": 1.65, "HSE06-D3(BJ)": 2.08}, "band_edges_from_the_vacuum_eV": {"r²SCAN+rVV10": {"highest_filled": -5.2, "lowest_empty": -3.55}, "HSE06-D3(BJ)": {"highest_filled": -5.43, "lowest_empty": -3.35}}, "dipole_e_Å": 0.09}, {"state": "the arriving gas", "is": "a molecule of F₂", "lengths_Å": {"F81–F82": 1.4}, "bonded_neighbours_Å": {"F81": "F82 1.40", "F82": "F81 1.40"}, "hirshfeld_charges_e": {"F81": 0.0, "F82": 0.0}, "homo_lumo_gap_eV": {"r²SCAN+rVV10": 4.66, "HSE06-D3(BJ)": 7.13}}, {"state": "the path's start", "is": "no minimum, but the point from which DFT's free relaxation began, as the potential's search placed it", "energy_eV": -0.22, "lengths_Å": {"F81–F82": 1.64, "Si41–F81": 3.53}}, {"state": "the path's end", "is": "a minimum", "energy_eV": -5.7, "lengths_Å": {"F81–F82": 3.07, "Si41–F81": 1.65}, "stiff_vibrations_per_cm": [2138, 2944], "bonded_neighbours_Å": {"Si41": "F81 1.65, C49 1.95, Si50 2.42, Si34 2.44", "F81": "Si41 1.65", "F82": "Si48 1.65"}, "hirshfeld_charges_e": {"Si41": 0.22, "F81": -0.2, "F82": -0.2}, "moments_muB": {"cell": 0.0, "Si37": -0.46, "Si36": 0.46}, "gap_eV": {"r²SCAN+rVV10": 0.7, "HSE06-D3(BJ)": 1.02}, "dipole_e_Å": -0.18, "other_bonds_since_the_reactants": "Si48–F82 formed, and Si36–Si48 and Si37–Si41 parted"}]}, "structures": {"about": "Positions in Å of the reacting groups and the atoms that hold them, with the vacuum along +z. The minima and saddles are r²SCAN+rVV10's. The slab is periodic in its plane, so two bonded atoms may be printed a cell apart.", "the path's start": "Si34 2.71 8.10 12.55; Si37 5.44 5.45 12.18; Si41 4.05 6.49 13.75; Si48 1.67 4.11 13.73; C49 3.24 4.91 14.57; Si50 5.84 7.57 14.97; F81 3.27 7.23 17.12; F82 2.58 7.40 18.60", "the path's end": "Si34 2.75 8.06 12.48; Si37 5.51 5.42 12.16; Si41 3.78 6.69 14.23; Si48 1.46 4.37 14.24; C49 3.31 4.85 14.63; Si50 5.95 7.52 14.94; F81 2.92 7.41 15.43; F82 0.75 5.23 15.45"}, "notes_on_the_results": {"doubts": ["By the path's end, Si36–Si48 and Si37–Si41 parted too. The search didn't ask for that, and the energies include it."]}, "run_times": ["r²SCAN+rVV10 relaxation in VASP, with the learned potential PET-MAD choosing the steps (80 atoms): 1,635 s on 16 vCPUs (AMD EPYC).", "r²SCAN+rVV10 single point in VASP, after a rough start in RPBE, 10 runs (80 to 82 atoms): 174 to 6,071 s each on 32 vCPUs (AMD EPYC, Intel Xeon).", "search for the step's paths with the learned potential PET-MAD and D3(BJ), 2 runs (82 atoms): 491 to 5,367 s each on 16 vCPUs (AMD EPYC).", "starts for a second search with the learned potential PET-MAD and D3(BJ), 2 runs (82 atoms): 154 to 231 s each on 8 vCPUs (AMD EPYC).", "searches for saddles and their ends with a learned potential, and not DFT, 2 runs (82 atoms): 72 to 178 s each on one shared H100.", "search for the lowest product with the learned potential PET-MAD and D3(BJ) (82 atoms): 241 s on 16 vCPUs (AMD EPYC).", "r²SCAN+rVV10 relaxation in VASP, with the learned potential PET-MAD choosing the steps, 5 runs (80 to 82 atoms): 206 to 383 s each on 32 vCPUs (AMD EPYC).", "r²SCAN+rVV10 relaxation of a molecule in VASP, with the learned potential PET-MAD choosing the steps (2 atoms): 123 s on 8 vCPUs (AMD EPYC).", "r²SCAN+rVV10 single point of a molecule in VASP, after a rough start in RPBE (2 atoms): 95 s on 8 vCPUs (AMD EPYC).", "rev-vdW-DF2 single point of a molecule in VASP, after a rough start in RPBE (2 atoms): 82 s on 8 vCPUs (AMD EPYC).", "RPBE single point of a molecule in VASP, after a rough start in RPBE (2 atoms): 48 s on 8 vCPUs (AMD EPYC).", "HSE06-D3(BJ) single point of a molecule in VASP, after a rough start in RPBE (2 atoms): 30 s on 8 vCPUs (AMD EPYC).", "rev-vdW-DF2 single point in VASP, after a rough start in RPBE, 5 runs (80 to 82 atoms): 195 to 346 s each on 16 vCPUs (AMD EPYC, Intel Xeon).", "RPBE single point in VASP, after a rough start in RPBE, 5 runs (80 to 82 atoms): 171 to 343 s each on 16 vCPUs (AMD EPYC, Intel Xeon).", "HSE06-D3(BJ) single point in VASP, after a rough start in RPBE, 5 runs (80 to 82 atoms): 446 to 1,191 s each on 32 vCPUs (AMD EPYC, Intel Xeon).", "r²SCAN+rVV10 force constants by finite differences in VASP, 4 runs (80 to 82 atoms): 2,820 to 6,243 s each on 32 vCPUs (AMD EPYC, Intel Xeon).", "r²SCAN+rVV10 force constants by finite differences in VASP (2 atoms): 323 s on 8 vCPUs (AMD EPYC).", "r²SCAN+rVV10 search for saddles and their ends in VASP, with the learned potential PET-MAD choosing the steps, 2 runs (82 atoms): 2,182 to 14,919 s each on 32 vCPUs (AMD EPYC).", "search for open lines to the bond with the learned potential PET-MAD and D3(BJ) (82 atoms): 395 s on 16 vCPUs (Intel Xeon).", "search for an intact product with the learned potential PET-MAD and D3(BJ) (82 atoms): 251 s on 16 vCPUs (Intel Xeon)."]}